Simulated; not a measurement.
{"formula": "NbW6Mo5", "space_group": "Immm", "property": "relaxed structure and formation energy", "method": {"name": "r²SCAN", "program": "dft", "known_error": "On alloys and other crystals with few anions or none in our tests, it missed measured formation enthalpies by 0.05 eV per atom and volumes by 1.5% on average. Its competing phases and elements may have used any of our builds. Put on one zero, their energies agreed within 0.13 meV per atom in nine of ten, but about one magnetic run in fifty ended in another state."}, "notes": ["A learned potential took the relaxation's first steps, and DFT finished it. No distortion of lower symmetry was looked for, except any that an order of spins or orbitals brings, so the crystal may be unstable against one.", "The values with spin–orbit coupling rest on a further run, with no atom moved. All the others leave it out.", "The hull is built from a list of measured and predicted phases of these elements, in the same method. Most of those were relaxed by a learned potential and then loosely by DFT, which in a few left the potential's cell as it was.", "In our tests the cohesive energies of 22 transition metals missed by 0.4 eV per atom on average, and a compound carries its elements' errors in proportion.", "The states at the Fermi level are averaged over about 0.1 eV.", "A label such as W1 counts that element's sites, in the structure's order.", "The formation energy is relative to bcc Nb, bcc W and bcc Mo.", "Our list of phases has no other structure of this formula, so none was compared."], "values": {"formation_energy_eV_per_atom": -0.023, "energy_above_hull_meV_per_atom": 19, "cohesive_energy_eV_per_atom": 6.89, "band_gap_eV": 0.0, "states_at_fermi_level_per_eV_per_atom": 0.41, "unenhanced_sommerfeld_coefficient_mJ_per_K2_per_mol_of_atoms": 0.96, "density_g_per_cm3": 14.56, "volume_Å3_per_atom": 15.93, "magnetic_order": "none", "formation_energy_with_spin_orbit_eV_per_atom": -0.016, "band_gap_with_spin_orbit_eV": 0.0, "states_at_fermi_level_with_spin_orbit_per_eV_per_atom": 0.41, "dimensions_of_bonding": 3, "is_polar": false, "nearest_neighbours_Å": {"W–Mo": 2.72, "Nb–W": 2.75}, "neighbours": {"Nb": "8 W (4 at 2.75 and 4 at 2.76 Å) and 6 Mo (2 at 3.17 and 4 at 3.18 Å)", "W1": "6 Mo (4 at 2.74 and 2 at 2.76 Å), 2 Nb at 2.75 Å and 6 W (1 at 3.14, 4 at 3.18 and 1 at 3.20 Å)", "W2": "7 Mo (1 at 2.72, 3 at 2.74 and 3 at 2.75 Å), 1 Nb at 2.76 Å and 6 W (3 at 3.15 and 3 at 3.18 Å)", "Mo1": "8 W (4 at 2.74 and 4 at 2.75 Å), 2 Nb at 3.17 Å and 4 Mo at 3.17 Å", "Mo2": "8 W at 2.74 Å and 6 Mo (2 at 3.16 and 4 at 3.17 Å)", "Mo3": "8 W (2 at 2.72, 4 at 2.75 and 2 at 2.76 Å), 4 Mo (2 at 3.16 and 2 at 3.17 Å) and 2 Nb at 3.18 Å"}, "lowest_mixture_of_other_formulas": [{"formula": "NbW5Mo6", "space_group": "Immm", "share_of_atoms": 0.75, "formation_energy_eV_per_atom": -0.044, "structure_is_from": "Alexandria"}, {"formula": "W", "share_of_atoms": 0.156}, {"formula": "Nb2W3Mo4", "space_group": "P-3m1", "share_of_atoms": 0.094, "formation_energy_eV_per_atom": -0.096, "structure_is_from": "Alexandria"}], "energy_above_that_mixture_meV_per_atom": 19}, "structure": {"cell": {"a": 4.485, "b": 6.337, "c": 13.453}, "sites": [["Nb", "2a", 0, 0, 0], ["W", "4h", 0, 0.2475, 0.5], ["W", "8l", 0, 0.2512, 0.1678], ["Mo", "2d", 0.5, 0, 0.5], ["Mo", "4i", 0, 0, 0.3333], ["Mo", "4j", 0.5, 0, 0.1676]], "relaxed_in": "r²SCAN", "before_relaxation": {"source": "a calculated one from the Alexandria database", "space_group": "Immm", "cell": {"a": 4.504, "b": 6.375, "c": 13.507}, "sites": [["Nb", "2a", 0, 0, 0], ["W", "4h", 0, 0.2475, 0.5], ["W", "8l", 0, 0.2512, 0.1678], ["Mo", "2d", 0.5, 0, 0.5], ["Mo", "4i", 0, 0, 0.3334], ["Mo", "4j", 0.5, 0, 0.1677]]}}, "notes_on_the_results": {"notes": ["No lower state came from starting with parallel spins."]}, "run_times": {"relaxation_and_ground_state": ["The learned potential PET-MAD, first guess at the structure, which DFT may not use (12 atoms): 8 s on 4 vCPUs (AMD EPYC).", "r²SCAN single point, 4 runs (12 atoms): from 11 s (48 k-points, spin-polarised) to 23 s (200 k-points, spin-polarised, light settings) on 4 vCPUs (AMD EPYC), summing to 66 s.", "r²SCAN single point (12 atoms, 480 k-points): 13 s on 16 vCPUs (AMD EPYC).", "r²SCAN relaxation, 2 runs (12 atoms): 15 s (192 k-points, 5 steps) and 15 s (480 k-points, 4 steps) on 16 vCPUs (AMD EPYC).", "r²SCAN single point with band energies (12 atoms, 240 k-points, bands at 220 k-points): 16 s on 16 vCPUs (AMD EPYC).", "r²SCAN single point with density of states (12 atoms, 135 k-points, 1,080-point k-mesh for the density of states): 8 s on 16 vCPUs (AMD EPYC).", "r²SCAN+SOC single point with density of states (12 atoms, 135 k-points, 1,080-point k-mesh for the density of states): 38 s on 16 vCPUs (AMD EPYC).", "Together these used 33 vCPU-minutes."]}}